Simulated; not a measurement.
{"formula": "LaY3O6", "space_group": "Ia-3", "property": "orbital make-up of the electronic states", "method": {"name": "r²SCAN, with Löwdin's projections of the states", "program": "our DFT code", "known_error": "In our tests on 61 crystals, our DFT code and VASP agreed within 0.05 eV on a centre and 1 point on a share nine times in ten, but another choice of orbitals often changes a share by 10 to 60% of itself, and typically moves a centre by 0.1 eV, or by 0.3 for an early metal's d and 0.7 for a metal's p."}, "notes": ["Our DFT code projects the states on free atoms' orbitals, made orthogonal by Löwdin's method, and our own script averages over energy, so counts and shares are approximate.", "A shell's centre is the mean energy of the middle 80% of its filled states, over all its element's atoms, and its marks are the means around their 10% and 90% points. Its count includes its share of the bonds, so a formally empty shell has one too.", "What a shell has below the lowest energy that is counted, as in the 2s bands of N, O and F, is left out, so its count can be short.", "Energies are from the valence-band top, and states are counted down to −12 eV. A shell may have gaps between its marks, so its centre is a mean and needn't be a level. Weight in a distant band can pull a mark far out, and the centre too.", "The shares of the highest filled and the lowest empty state are means over any states that are degenerate with them. Those within 0.3 eV can differ, since a flatter band nearby can outweigh that state.", "The rest of the states lies in shells that aren't named, such as most elements' outer s, or in no orbital, as between the atoms. At the lowest empty state it is so large that the named shells are a poor description. Most metals' empty p shells aren't projected on, so their neighbours' counts and shares take in part of that weight.", "The d shells of La and Y are wide enough to take in part of the neighbours' states, so their weight in the filled states can be too high.", "The f shell of La is empty in the free atom, so its count is mixed in from other states, and its weight in the filled states depends much on the projection.", "r²SCAN puts the empty f levels of La too low, so their share of the lowest empty states can be too high.", "The remaining notes are on the crystal's structure and ground state.", "The gap in r²SCAN is typically 20 to 30% too narrow, by our tests."], "structure": {"cell": {"a": 10.801}, "sites": [["La", "8a", 0, 0, 0], ["Y", "24d", 0.2787, 0, 0.25], ["O", "48e", 0.1046, 0.1466, 0.6312]], "relaxed_in": "r²SCAN", "starting_structure": "an ordered model of a disordered alloy, made by putting other elements into a structure from the Materials Project or the Crystallography Open Database and relaxing it with the learned potential PET-OMat"}, "values": {"filled_shells": {"La 5d": {"electrons_per_atom": 1.2, "centre_eV": -2.0, "lower_mark_eV": -2.7, "upper_mark_eV": -0.9}, "La 4f": {"electrons_per_atom": 0.3, "centre_eV": -0.89, "lower_mark_eV": -2.1, "upper_mark_eV": -0.2}, "Y 4d": {"electrons_per_atom": 1.2, "centre_eV": -1.89, "lower_mark_eV": -2.6, "upper_mark_eV": -0.8}, "O 2p": {"electrons_per_atom": 4.9, "centre_eV": -1.39, "lower_mark_eV": -2.5, "upper_mark_eV": -0.3}}, "shares_within_0.3_eV_of_the_valence_band_top_percent": {"O 2p": 91, "Y 4d": 2, "La 4f": 2, "La 5d": 1, "the rest": 5}, "shares_within_0.3_eV_of_the_conduction_band_bottom_percent": {"Y 4d": 44, "La 5d": 26, "O 2p": 9, "La 4f": 6, "the rest": 16}, "shares_of_the_highest_filled_state_percent": {"O 2p": 92, "La 4f": 2, "Y 4d": 1, "La 5d": 1, "the rest": 4}, "shares_of_the_lowest_empty_state_percent": {"La 5d": 12, "O 2p": 6, "Y 4d": 4, "the rest": 78}}, "ground_state": {"method": "r²SCAN", "program": "our DFT code", "energy_above_hull_meV_per_atom": 26, "magnetic_order": "none"}, "run_times": {"this_property": ["Our DFT code, r²SCAN single point with density of states (40 atoms, 4×4×4 k-mesh, 8×8×8 k-mesh for the density of states): 38 s on 16 vCPUs (AMD EPYC)."]}}